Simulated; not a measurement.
{"formula": "PbF2", "space_group": "Fm-3m", "property": "the volume at which its energy is least, and the bulk modulus", "method": {"name": "AFQMC on the volume, starting from the crystal as relaxed in r²SCAN", "program": "Our DFT code; VASP 6.6.1", "by_quantity": ["bulk modulus: AFQMC, under hydrostatic pressure; in a supercell of 6 atoms, carried to the infinite crystal by the RPA", "volume: AFQMC; in a supercell of 6 atoms, carried to the infinite crystal by the RPA"], "in_general": "Auxiliary-field quantum Monte Carlo (AFQMC), without a constraint, in a supercell of up to 168 electrons, carried to the infinite crystal by Hartree–Fock and the random-phase approximation (RPA). It takes three volumes, without vibrations. For twelve simple crystals its volumes lay 0.9% above the measurements in Goldzak et al. (2022) on average, and r²SCAN's 1.2%. Its bulk moduli missed by 2% (at most 8%), and r²SCAN's by 3%. Our DFT code does the random walk, with harder atomic datasets than a ground state's, at their own cutoff. VASP gives Hartree–Fock and the RPA. Our own scripts choose the supercells, extrapolate in the basis and the k-mesh, and add the parts.", "caveats": ["Our DFT code calculated the energy by auxiliary-field quantum Monte Carlo (AFQMC) at 15.65, 17.30 and 19.12 Å³ per atom, in a supercell of 6 atoms at one k-point, with a basis made from PBEsol's orbitals. VASP carried it to the infinite crystal by the random-phase approximation (RPA) on Hartree–Fock orbitals.", "The errors are judged from the walk's noise, and from our tests on other crystals against measurements and in larger supercells."]}, "notes": ["Our DFT code calculated the energy by auxiliary-field quantum Monte Carlo (AFQMC) at 15.65, 17.30 and 19.12 Å³ per atom, in a supercell of 6 atoms at one k-point, with a basis made from PBEsol's orbitals. VASP carried it to the infinite crystal by the random-phase approximation (RPA) on Hartree–Fock orbitals.", "The errors are judged from the walk's noise, and from our tests on other crystals against measurements and in larger supercells. The curve's shape is r²SCAN's: the volume takes only its slope from AFQMC, and the bulk modulus its curvature too."], "values": {"volume_by_AFQMC_in_Å³_per_atom": 17.0, "correction_by_AFQMC_to_the_volume_in_%": -1.7, "bulk_modulus_by_AFQMC_in_GPa": 81}, "structure": {"cell": {"a": 5.921}, "sites": [["Pb", "4a", 0, 0, 0], ["F", "8c", 0.25, 0.25, 0.25]], "relaxed_in": "r²SCAN", "starting_structure": "a measured one from the Crystallography Open Database"}, "notes_on_the_results": {"notes": ["Volume by AFQMC: 17.00 ± 0.24 Å³ per atom, with the atoms at rest, which is 1.7% smaller than r²SCAN's 17.30. That makes a = 5.886 ± 0.028 Å.", "Bulk modulus by AFQMC: 81 ± 7 GPa, at that volume. On the same path r²SCAN gives 77 GPa, at its own volume.", "From the smallest volume to the largest, AFQMC's energy changes by 23 meV per atom, and r²SCAN's by −8. Of AFQMC's, Hartree–Fock gives −74, the RPA's correlation 101 and the walk −5.", "Found in the same way, and set against r²SCAN's, the volume with Hartree–Fock alone is about 4% larger, and with the RPA on Hartree–Fock orbitals it is about 2% smaller."], "on_the_method": {"uncertainty_of_the_calculation": {"bulk modulus": "7.0 GPa", "volume": "0.24 Å³ per atom"}}}, "run_times": {"this_calculation": ["Our DFT code, PBEsol ground state (3 atoms, 80 k-points): 2 s on 4 vCPUs (Intel Xeon).", "Our DFT code, r²SCAN relaxation in a fixed cell, 3 runs (3 atoms, 9×9×9 k-mesh, 1 step): 2 to 3 s each on 4 vCPUs (Intel Xeon), summing to 8 s.", "Our DFT code, free-projection AFQMC energy with its PBEsol orbitals, 3 runs (6 atoms, 1 k-point, 56 correlated electrons, 182 orbitals): from 4.6 min (statistical error of 1.2 meV per atom) to 6.2 min (statistical error of 1.1 meV per atom) on 32 vCPUs, summing to 16 min."]}}